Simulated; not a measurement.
{"material": "amorphous SiO₂/largely crystalline HfO₂ with an oxide layer of 75% V and 25% W", "family": "dipole layers between amorphous silica and largely crystalline hafnia", "design": {"dopant": "W", "codopant": "V", "share": 75}, "added_cations_1e14_per_cm2": {"V": 5.44, "W": 1.81}, "method": "Learned potentials made this structure. NEP89 quenched the two films, and PET-MAD relaxed them, and then, with every mass set to 25 u, melted the middle of the stack at 5000 K, held it at 3200 K for 4.5 ps, cooled it to 1400 K in 9 ps and then to 100 K, and relaxed it. r²SCAN at 500 eV (PAW, Γ point, dipole correction) then relaxed it for up to 12 steps, towards 0.12 eV/Å. Atoms tagged 0 stayed where the potentials put them, and those tagged 2 moved as one body. The undoped stacks' and crystalline oxides' values were calculated beforehand in the DFT code, with the same PAW files. A threshold shift is the vacuum step of a blank, which is the same stack with a layer of HfO₂, less this stack's.", "check_against_measurements": "This method missed its check: for six elements, differences between mean shifts were 0.32 V off, where 0.25 was allowed and predicting no change gives 0.44. That supports a large change's direction, and not its size. The other quantities are unchecked. No measured shift was compared for V. No measured shift was compared for W.", "limits": "There is no silicon channel, gate metal or fixed charge, and the layer was put at the interface by hand. The potentials have no explicit long-range electrostatics. PET-MAD's energies favour large dipoles more than r²SCAN's do, so it probably exaggerates differences between layers. The slab's free faces can set its gap. The melt's height is fixed by an assumed volume for each oxide, which the added thickness mostly repeats.", "note": "This is one small glass. Its step scatters from glass to glass by 0.6 to 1.2 V, depending on the layer, so only the mean of many is a prediction. A state's shares are as the DFT code divides it among the atoms, and another division would give other shares.", "zero_of_the_shifts": "The blank only adds HfO₂ to HfO₂, which should shift nothing, yet its vacuum step lies 0.26 ± 0.05 V from that of the stack with no layer, for an unknown cause. So the zero of these shifts is unsure by about that much, and those from the blank were mostly more negative than the measured ones. This layer's mean shift is negative from the blank and positive from the stack with no layer, so the calculation doesn't show which way it moves a threshold.", "threshold_shift_of_all_cells_V": {"mean": -0.19, "standard_error": 0.072, "cells": 119, "mean_from_the_stack_with_no_layer": 0.081}, "r2SCAN": {"vacuum_step_hafnia_less_silica_eV": -1.878, "slab_gap_eV": 2.436, "highest_filled_state_shares": {"Si": 0.0, "O": 0.93, "Hf": 0.06, "V": 0.0, "W": 0.0}, "lowest_empty_state_shares": {"Si": 0.0, "O": 0.28, "Hf": 0.04, "V": 0.68, "W": 0.0}, "threshold_shift_V": -0.427, "largest_force_left_eV_per_angstrom": 0.078, "dopants": {"V": {"effective_coordination_number": 3.67, "oxygen_bond_angstrom": 1.705, "share_of_its_oxygens_on_Si": 0.23, "share_of_its_oxygens_on_Hf": 0.55}, "W": {"effective_coordination_number": 4.44, "oxygen_bond_angstrom": 1.812, "share_of_its_oxygens_on_Si": 0.0, "share_of_its_oxygens_on_Hf": 1.0}}, "Si_O_Si_bridges": 45, "oxygens_on_one_Si": 6, "O_O_bonds": 0}, "structure_from_the_learned_potentials": {"cell_angstrom": [10.5, 10.5, 30.0], "elements": "Si O Si Si Si O O Si O O Si O O O O O Si O Si O O O O Si O Si Si O O O O Si O O O Si Si Si O O O Si Si Si Si O Si O O O O O O Si O O Si O O O O O O O O O Si O O Si O O Hf Hf O O O O Hf O Hf O O O O O O O Hf O O O O Hf Hf O O O Hf Hf O O Hf Hf O O O Hf O O O O O O O Hf Hf O Hf O O O O O O O O Hf O Hf O Hf Hf O O Hf O Hf O Hf O Hf Hf O V O O O V O V O O O O O O O O W O O O W O O V O V O O O V", "tags": "00010100000110000111010101100011010000111011011010101100001101001110101121222121112211121121222212212221221122112221221111221112121121122122111111111111111111111111111111111", "positions_angstrom": [[4.517, 4.554, 6.057], [3.075, 4.313, 6.751], [4.161, 9.939, 6.075], [8.971, 7.103, 11.572], [8.043, 7.101, 6.14], [3.986, 0.779, 10.17], [4.951, 3.144, 5.401], [3.866, 0.668, 8.555], [1.1, 3.578, 8.418], [8.564, 9.489, 8.506], [5.426, 1.963, 6.418], [9.477, 0.604, 10.601], [10.185, 2.24, 12.705], [9.339, 2.092, 8.146], [1.422, 2.11, 6.31], [8.844, 5.83, 5.544], [1.598, 0.598, 6.891], [0.973, 8.904, 12.269], [2.965, 1.307, 11.346], [8.684, 8.655, 11.115], [9.036, 8.365, 6.202], [5.945, 4.468, 11.53], [6.899, 2.22, 6.984], [8.788, 5.509, 14.237], [2.257, 0.732, 8.369], [6.129, 5.985, 10.972], [9.379, 9.601, 9.971], [7.51, 6.721, 7.638], [4.508, 1.939, 7.772], [8.569, 0.456, 6.249], [2.561, 7.505, 10.75], [1.021, 8.023, 10.888], [5.689, 4.797, 7.164], [3.145, 5.471, 12.274], [2.621, 10.382, 5.855], [6.006, 6.187, 7.937], [9.541, 4.578, 6.259], [8.461, 1.982, 6.764], [5.138, 7.035, 11.723], [5.639, 5.998, 9.456], [0.406, 9.008, 9.743], [9.264, 9.726, 7.039], [3.226, 3.978, 12.904], [3.535, 7.018, 11.998], [1.624, 3.633, 6.865], [1.428, 1.532, 10.869], [10.365, 1.857, 11.139], [5.227, 0.574, 5.603], [7.705, 6.292, 10.99], [0.638, 4.596, 6.0], [9.902, 4.335, 14.345], [5.017, 7.252, 7.216], [9.104, 6.628, 13.114], [2.236, 9.377, 13.184], [9.304, 4.631, 7.893], [4.519, 5.859, 5.066], [5.155, 7.275, 5.589], [0.322, 10.137, 7.083], [5.759, 10.034, 19.237], [2.939, 0.176, 12.509], [6.736, 7.377, 5.205], [0.193, 5.344, 21.11], [4.384, 8.617, 5.168], [4.37, 9.854, 7.714], [10.46, 6.779, 10.969], [9.895, 3.234, 10.365], [0.355, 3.103, 13.912], [8.979, 3.137, 5.743], [3.24, 8.079, 13.211], [10.008, 3.449, 8.778], [3.497, 2.756, 11.861], [6.584, 2.278, 13.026], [3.663, 2.818, 23.413], [1.966, 6.134, 20.913], [8.906, 1.407, 22.928], [3.665, 1.446, 24.888], [1.916, 3.936, 23.111], [5.189, 4.997, 18.987], [0.164, 2.821, 23.409], [5.282, 2.147, 19.278], [5.695, 0.87, 20.893], [1.923, 9.96, 19.417], [5.412, 1.407, 22.927], [3.661, 6.706, 24.859], [8.621, 6.914, 19.263], [0.428, 8.01, 21.016], [5.495, 7.623, 19.244], [1.918, 9.193, 23.099], [5.226, 6.282, 20.761], [4.288, 3.069, 16.835], [7.164, 4.266, 24.932], [6.849, 5.087, 20.998], [3.66, 4.264, 24.934], [0.167, 8.076, 23.38], [5.412, 5.414, 24.497], [8.912, 3.933, 23.117], [3.943, 0.371, 17.517], [3.67, 9.502, 24.918], [8.916, 0.151, 24.505], [9.024, 1.629, 20.719], [5.412, 3.934, 23.121], [0.166, 4.266, 24.926], [7.166, 8.072, 23.384], [5.373, 4.813, 17.02], [0.163, 6.706, 24.851], [5.409, 6.661, 22.905], [3.57, 2.518, 21.384], [8.802, 5.795, 20.908], [5.421, 9.19, 23.102], [1.916, 6.666, 22.901], [8.039, 1.784, 18.847], [8.744, 3.923, 19.882], [7.161, 1.448, 24.889], [0.168, 9.504, 24.918], [0.166, 1.447, 24.879], [6.729, 3.649, 19.536], [3.668, 8.073, 23.381], [7.161, 6.706, 24.86], [9.489, 6.768, 17.36], [3.526, 7.795, 20.976], [0.747, 2.002, 15.057], [6.759, 0.596, 16.529], [8.908, 6.662, 22.902], [7.17, 9.503, 24.923], [9.348, 10.482, 15.193], [3.619, 5.196, 21.166], [0.287, 2.531, 21.355], [1.915, 5.414, 24.49], [7.942, 8.358, 17.169], [7.161, 2.82, 23.414], [10.457, 0.13, 20.871], [7.3, 8.726, 19.601], [8.913, 5.414, 24.492], [9.104, 9.759, 18.942], [7.157, 7.688, 21.283], [5.419, 0.152, 24.506], [1.92, 1.41, 22.926], [8.626, 0.491, 17.2], [8.916, 9.191, 23.1], [1.919, 0.152, 24.503], [1.994, 5.938, 18.859], [2.065, 1.453, 20.836], [3.983, 9.075, 19.385], [1.65, 9.754, 14.66], [9.376, 3.241, 18.101], [6.014, 6.247, 15.854], [8.594, 6.345, 15.614], [1.788, 3.748, 13.569], [3.969, 2.012, 18.105], [0.003, 2.308, 18.842], [0.452, 0.319, 15.469], [0.395, 0.191, 17.123], [9.932, 4.852, 17.695], [0.403, 8.004, 18.281], [7.084, 2.442, 21.278], [7.374, 4.753, 13.918], [7.161, 8.287, 14.336], [7.506, 10.419, 20.916], [3.07, 8.276, 17.665], [2.242, 6.74, 17.288], [5.361, 8.749, 16.216], [3.812, 0.044, 20.816], [3.46, 5.714, 16.536], [0.307, 9.231, 19.675], [4.675, 0.476, 14.782], [2.56, 2.277, 18.923], [6.142, 3.781, 13.139], [7.122, 4.045, 17.598], [5.193, 10.462, 16.178], [9.102, 2.346, 16.64], [4.521, 3.958, 13.92], [0.82, 6.732, 16.2], [6.838, 7.773, 15.792]]}, "structure_after_r2SCAN": {"cell_angstrom": [10.5, 10.5, 30.0], "elements": "Si O Si Si Si O O Si O O Si O O O O O Si O Si O O O O Si O Si Si O O O O Si O O O Si Si Si O O O Si Si Si Si O Si O O O O O O Si O O Si O O O O O O O O O Si O O Si O O Hf Hf O O O O Hf O Hf O O O O O O O Hf O O O O Hf Hf O O O Hf Hf O O Hf Hf O O O Hf O O O O O O O Hf Hf O Hf O O O O O O O O Hf O Hf O Hf Hf O O Hf O Hf O Hf O Hf Hf O V O O O V O V O O O O O O O O W O O O W O O V O V O O O V", "tags": "00010100000110000111010101100011010000111011011010101100001101001110101121222121112211121121222212212221221122112221221111221112121121122122111111111111111111111111111111111", "positions_angstrom": [[4.517, 4.554, 6.057], [3.075, 4.313, 6.751], [4.161, 9.939, 6.075], [8.924, 7.06, 11.595], [8.043, 7.101, 6.14], [3.984, 0.751, 10.174], [4.951, 3.144, 5.401], [3.866, 0.668, 8.555], [1.1, 3.578, 8.418], [8.564, 9.489, 8.506], [5.426, 1.963, 6.418], [9.496, 0.55, 10.604], [10.206, 2.176, 12.694], [9.339, 2.092, 8.146], [1.422, 2.11, 6.31], [8.844, 5.83, 5.544], [1.598, 0.598, 6.891], [0.894, 8.803, 12.226], [2.944, 1.236, 11.348], [8.665, 8.606, 11.105], [9.036, 8.365, 6.202], [5.892, 4.383, 11.499], [6.899, 2.22, 6.984], [8.769, 5.441, 14.219], [2.257, 0.732, 8.369], [6.066, 5.923, 10.988], [9.374, 9.554, 9.966], [7.51, 6.721, 7.638], [4.508, 1.939, 7.772], [8.569, 0.456, 6.249], [2.492, 7.361, 10.76], [0.962, 7.91, 10.856], [5.689, 4.797, 7.164], [3.05, 5.364, 12.36], [2.621, 10.382, 5.855], [6.006, 6.187, 7.937], [9.541, 4.578, 6.259], [8.461, 1.982, 6.764], [5.041, 6.919, 11.761], [5.636, 6.003, 9.458], [0.377, 8.911, 9.711], [9.264, 9.726, 7.039], [3.207, 3.87, 12.977], [3.441, 6.903, 12.036], [1.624, 3.633, 6.865], [1.428, 1.5, 10.837], [10.371, 1.819, 11.12], [5.227, 0.574, 5.603], [7.631, 6.254, 11.081], [0.638, 4.596, 6.0], [9.893, 4.276, 14.318], [5.017, 7.252, 7.216], [9.113, 6.602, 13.142], [2.133, 9.29, 13.158], [9.304, 4.631, 7.893], [4.519, 5.859, 5.066], [5.155, 7.275, 5.589], [0.322, 10.137, 7.083], [5.573, 9.861, 19.352], [2.865, 0.071, 12.48], [6.736, 7.377, 5.205], [-0.0, 5.193, 21.195], [4.384, 8.617, 5.168], [4.37, 9.854, 7.714], [10.38, 6.685, 10.94], [9.896, 3.205, 10.365], [0.326, 3.012, 13.942], [8.979, 3.137, 5.743], [3.13, 7.988, 13.225], [10.008, 3.449, 8.778], [3.476, 2.664, 11.917], [6.604, 2.205, 12.994], [3.483, 2.632, 23.505], [1.784, 5.949, 21.002], [8.726, 1.221, 23.02], [3.485, 1.259, 24.98], [1.736, 3.75, 23.203], [5.036, 4.835, 19.057], [-0.016, 2.635, 23.501], [5.101, 1.976, 19.361], [5.503, 0.699, 20.985], [1.739, 9.794, 19.481], [5.231, 1.221, 23.019], [3.481, 6.519, 24.951], [8.432, 6.757, 19.328], [0.257, 7.84, 21.108], [5.33, 7.46, 19.351], [1.738, 9.006, 23.191], [5.035, 6.092, 20.843], [4.142, 2.893, 16.911], [6.983, 4.08, 25.024], [6.666, 4.91, 21.098], [3.48, 4.077, 25.026], [-0.014, 7.889, 23.472], [5.231, 5.228, 24.589], [8.732, 3.746, 23.209], [3.822, 0.191, 17.59], [3.489, 9.315, 25.01], [8.736, -0.035, 24.597], [8.85, 1.44, 20.799], [5.231, 3.747, 23.214], [-0.015, 4.08, 25.018], [6.986, 7.886, 23.476], [5.234, 4.636, 17.097], [-0.018, 6.519, 24.943], [5.229, 6.474, 22.997], [3.395, 2.326, 21.466], [8.605, 5.646, 20.988], [5.24, 9.004, 23.194], [1.736, 6.479, 22.993], [7.849, 1.617, 18.929], [8.565, 3.771, 19.967], [6.98, 1.261, 24.981], [-0.012, 9.317, 25.01], [-0.015, 1.26, 24.971], [6.562, 3.474, 19.622], [3.487, 7.887, 23.473], [6.98, 6.52, 24.952], [9.333, 6.616, 17.423], [3.34, 7.602, 21.061], [0.556, 1.896, 15.115], [6.63, 0.406, 16.623], [8.727, 6.476, 22.994], [6.99, 9.316, 25.015], [9.155, 10.408, 15.192], [3.437, 5.004, 21.243], [0.107, 2.346, 21.444], [1.735, 5.228, 24.582], [7.862, 8.184, 17.157], [6.981, 2.633, 23.506], [10.278, -0.06, 20.976], [7.129, 8.563, 19.713], [8.733, 5.227, 24.584], [8.936, 9.611, 19.018], [7.016, 7.509, 21.376], [5.238, -0.035, 24.598], [1.739, 1.223, 23.018], [8.504, 0.363, 17.278], [8.736, 9.004, 23.192], [1.739, -0.035, 24.596], [1.852, 5.765, 18.939], [1.891, 1.283, 20.915], [3.806, 8.901, 19.48], [1.483, 9.69, 14.603], [9.191, 3.092, 18.203], [5.939, 6.044, 15.94], [8.521, 6.188, 15.634], [1.816, 3.579, 13.717], [3.805, 1.832, 18.174], [-0.212, 2.099, 18.951], [0.264, 0.199, 15.454], [0.206, 0.014, 17.115], [9.757, 4.689, 17.809], [0.233, 7.824, 18.386], [6.904, 2.261, 21.36], [7.364, 4.706, 13.831], [7.033, 8.06, 14.34], [7.326, 10.243, 21.016], [2.915, 8.121, 17.75], [2.106, 6.574, 17.373], [5.271, 8.559, 16.272], [3.619, -0.139, 20.914], [3.342, 5.572, 16.616], [0.134, 9.063, 19.767], [4.552, 0.296, 14.86], [2.389, 2.074, 18.989], [6.138, 3.7, 13.104], [6.973, 3.865, 17.683], [5.074, 10.271, 16.253], [8.927, 2.227, 16.724], [4.54, 3.869, 13.94], [0.678, 6.57, 16.292], [6.737, 7.582, 15.816]]}, "run_times": ["melt and quench of 2 cells with the learned potential PET-MAD, 64 runs (173 atoms): 3,516 to 6,441 s each on 4 vCPUs (AMD EPYC).", "r²SCAN relaxation, 128 runs (173 atoms): 107 to 1,546 s each on 16 vCPUs (AMD EPYC, Intel Xeon).", "HSE06 single point, 4 runs (173 atoms): 647 to 3,188 s each on 16 vCPUs (AMD EPYC, Intel Xeon)."]}